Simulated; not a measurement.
{"formula": "HfMnRh4Zn2", "space_group": "P4/mmm", "property": "magnetocrystalline anisotropy and orbital moments", "method": {"name": "r²SCAN with spin–orbit coupling, in the projected form, by second variation, summed by tetrahedra", "program": "dft", "known_error": "On 20 ferromagnetic metals in our tests, given their measured structures and orders, it had the measured easy direction for 16 and the anisotropy constant within a factor of two for 10, but another order can reverse its sign. r²SCAN has no unique form for spins that can tilt. On 60 random magnets with small cells, in the DFT code but with smearing, older PAW data and coarser k-meshes, the spin–orbit part in its multicollinear form, which we trust less, differed from the projected form's by a median of 21%, and had the other sign for 6. In the projected form, second variation came within 10% of self-consistent runs for 56 of the 58 of those that had both."}, "notes": ["In the calculated order, spins are opposed in half of the Mn–Mn pairs at 4.33 Å and in all at 6.12 Å. The real crystal's pattern can be another.", "With so heavy an element, second variation can be a third off a self-consistent result.", "The anisotropy is for 0 K, and includes the dipolar energy. We haven't tested the orbital moments against measurements.", "The remaining notes are on the crystal's structure and ground state.", "r²SCAN can give a metal moments that are too large, or that the real one lacks, and can choose the wrong order."], "structure": {"cell": {"a": 4.327, "c": 6.121}, "sites": [["Hf", "1a", 0, 0, 0], ["Mn", "1d", 0.5, 0.5, 0.5], ["Rh", "4i", 0, 0.5, 0.2585], ["Zn", "1b", 0, 0, 0.5], ["Zn", "1c", 0.5, 0.5, 0]], "relaxed_in": "r²SCAN", "starting_structure": "a calculated one from the Open Quantum Materials Database"}, "values": {"anisotropy_constant_MJ_per_m3": 0.9, "anisotropy_energy_meV_per_magnetic_atom": 0.64, "easy_axis": "b", "hard_axis": "c", "direction_is_clear_of_the_k_point_error": true, "orbital_moments_μB": {"spins along b": {"Mn": 0.025, "Rh": -0.012}, "spins along a": {"Mn": 0.026, "Rh": 0.001}}}, "ground_state": {"method": "r²SCAN", "program": "dft", "energy_above_hull_meV_per_atom": 0, "magnetic_order": "antiferromagnetic"}, "notes_on_the_results": {"notes": ["Spin–orbit coupling is added to the collinear state by second variation. In r²SCAN the spin moments within atomic spheres are Mn ±3.86; Rh ±0.07 and 0.00 μB.", "The easiest direction is b. Spins along a cost 0.64 meV per magnetic atom more, and along c, the hardest, 0.70. The barrier between the first two is K = 0.90 MJ/m³, to within about 0.06 from the k-points and how they are summed. The order has less symmetry than the crystal, and this is for the domain whose spins are reversed by the shortest step along b and kept by that along a.", "In meV per magnetic atom, the energy along a less that along b is made of +0.65 from spin–orbit coupling in second variation with smearing, +0.05 from removing the smearing and −0.06 from the dipolar fields between the atoms (without a sample's shape). Half the change in each element's spin–orbit energy is Hf +0.04, Mn −0.02, Rh +0.59, Zn +0.01. That splits what two elements cause together equally between them, and would add up to the first part if second order were exact.", "Orbital moments are means over a site's atoms, projected on orthogonalised (Löwdin) atomic orbitals, in second variation, and positive where parallel to the atom's spin.", "The dipolar part is summed over the spin density of the run without spin–orbit coupling. It leaves out each atom's field on itself, taking an atom to be all the points that lie nearest to it.", "In its projected form, r²SCAN sees the spin density only along the direction that is being tested, so a tilt of the spins away from that direction has no exchange field.", "The finest k-mesh has 1,800 points. The directions' energies are summed on it by tetrahedra, which have no smearing but converge more slowly with the k-mesh. The density, the spin and orbital moments and the elements' shares have a Gaussian smearing of 0.1 eV. The PAW data and the cutoff, of 528 eV, are the defaults of the DFT code."]}, "run_times": {"this_property": ["r²SCAN single point (16 atoms, 225 k-points, spin-polarised): 31 s on 8 vCPUs (Intel Xeon).", "NumPy and SciPy, dipolar sum over the spin density: 7 s on 8 vCPUs (Intel Xeon).", "r²SCAN single point with force-theorem magnetic anisotropy, continued from the converged state (16 atoms, 225 k-points, 1,800-point k-mesh for the non-self-consistent bands, spin-polarised): 6.8 min on 8 vCPUs (Intel Xeon).", "Together these used 60 vCPU-minutes."]}}